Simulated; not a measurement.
{"formula": "GaSnF5", "space_group": "C2/c", "property": "refractive index and optical absorption", "method": {"name": "r²SCAN by independent particles, moved to HSE06's gap, without excitons, local fields, phonons or spin–orbit coupling", "program": "dft", "known_error": "In our tests on 54 crystals with direct gaps over 1.2 eV, it missed the refractive index measured below the gap by 3% on average, while Abbe numbers were about a quarter too high, and absorption near the edge was often only half the measured."}, "notes": ["The onsets rest on HSE06's gap, which is too narrow in such halides, and leave out excitons, which lower a real edge and so take back part of that error. In our tests on five, that gap lay from 1.5 eV under the measured edge of absorption to 0.3 above it.", "The remaining notes are on the crystal's structure and ground state.", "The gap of a halide in r²SCAN is typically 25 to 35% too narrow, by our tests."], "caution": "The crystal's structure or ground state is in some doubt; see the notes after the results.", "structure": {"cell": {"a": 7.309, "b": 7.459, "c": 7.27, "beta": 98.74}, "sites": [["Ga", "4a", 0, 0, 0], ["Sn", "4e", 0, 0.547, 0.25], ["F", "4e", 0, 0.0852, 0.25], ["F", "8f", 0.082, 0.2308, 0.5953], ["F", "8f", 0.2461, 0.0678, 0.0111]], "relaxed_in": "r²SCAN", "starting_structure": "a calculated one from the Alexandria database"}, "values": {"refractive_index_at_long_wavelengths": 1.67, "electronic_permittivity": 2.8, "refractive_index_at_589_nm": 1.7, "refractive_index_at_589_nm_by_polarisation": {"along b": 1.66, "perpendicular to the bc plane": 1.7, "along c": 1.75}, "birefringence_at_long_wavelengths": 0.077, "birefringence_at_589_nm": 0.093, "abbe_number": 29, "onset_of_direct_absorption_at_1_per_μm_eV": 4.97, "onset_above_band_gap_eV": 0.01, "onset_of_direct_absorption_at_10_per_μm_eV": 5.1, "direct_absorption_at_589_nm_per_μm": 0, "efficiency_of_an_ideal_solar_cell_0.5_μm_thick_by_direct_absorption_percent": 0.0}, "ground_state": {"method": "r²SCAN", "program": "dft", "energy_above_hull_meV_per_atom": 20, "magnetic_order": "none"}, "notes_on_the_results": {"notes": ["Every transition is moved up by 0.72 eV, which makes the least direct gap 4.97 eV, as in HSE06. That is also its band gap, to within 0.02 eV.", "The transition across r²SCAN's least direct gap, at Γ, is allowed: its Kane energy 2|p|²/m is 2.53 eV, as a mean over polarisations.", "Some polarisation reaches 1 per μm at 4.97 eV, and at 5.65 eV all of them do, a spread of 0.68 eV. The first polarisation lies along c and the last at 19° from a, 80° apart.", "Up to 12 eV, the mean ε₂, smoothed by 0.1 eV, has peaks of 2.8 at 6.2 eV, 3.6 at 7.4 eV and 2.1 at 8.6 eV.", "The remaining notes are on the crystal's structure and ground state.", "The crystal's relaxation moved far from the starting structure."]}, "run_times": {"this_property": ["HSE06 single point with band energies (14 atoms, 30 k-points, bands at 6 k-points): 18 s on 16 vCPUs (AMD EPYC).", "r²SCAN single point with independent-particle optics, 2 runs (14 atoms, 96 k-points): 20 s (1 k-point for the optics, 25 empty bands) and 5.9 min (43 empty bands, k·p interpolation between the k-points) on 4 vCPUs (AMD EPYC).", "Together these used 30 vCPU-minutes."]}}